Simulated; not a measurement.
{"formula": "Ba2YMoO6", "space_group": "C2/m", "property": "electronic permittivity and Born charges", "method": {"name": "HSE06 perturbation theory, with the ions held, on the structure from r²SCAN+U (U = 2.7 eV on Mo), in its magnetic order", "program": "dft", "known_error": "In our tests of HSE06 on 15 magnetic insulators, beside four in which it gave no value or didn't finish, the electronic permittivity was typically 6% from the measured one, and no crystal's mean error was much over 10%, except in two compounds of Eu, whose values were 20 and 51% too high, but no tested crystal had a moment on a 4d or 5d metal."}, "notes": ["The indices and the reflectance, at normal incidence, hold well below the gap and above the vibrations, and the polarisability is by Clausius and Mossotti's relation. A single permittivity is a mean over directions, and the single index and the reflectance follow from the mean electronic permittivity. The principal indices are listed lowest first, and the birefringence is their spread.", "Tensors have x along a and y in the plane of a and b, and a Born tensor is that of the atom at its site's listed position, with a row for each direction of the field. An element's sites are numbered in the structure's order.", "The structure's stability wasn't tested in HSE06.", "The remaining notes are on the crystal's structure and ground state.", "The gap in r²SCAN+U may be too narrow, but a U on Mo or W can also open a gap in a crystal that is really a metal.", "r²SCAN+U can choose the wrong magnetic order, or give one to a crystal that really has none.", "A U can give moments to a compound with one d electron that really has none, as it does the metal SrVO₃, and VO₂, whose ions really pair."], "caution": "Some of these results are doubtful; see the notes after them.", "structure": {"cell": {"a": 8.292, "b": 8.491, "c": 5.916, "beta": 134.4}, "sites": [["Ba", "4g", 0, 0.2511, 0], ["Y", "2c", 0, 0, 0.5], ["Mo", "2d", 0, 0.5, 0.5], ["O", "4h", 0, 0.2623, 0.5], ["O", "4i", 0.2496, 0, 0.4581], ["O", "4i", 0.2837, 0, 0.025]], "relaxed_in": "r²SCAN+U (U = 2.7 eV on Mo)", "starting_structure": "a calculated one from the Alexandria database"}, "values": {"electronic_permittivity": 4.56, "refractive_index": 2.13, "principal_refractive_indices": [2.125, 2.136, 2.144], "birefringence": 0.019, "reflectance_below_the_gap": 0.131, "electronic_polarisability_Å3_per_formula_unit": 19.3, "electronic_permittivity_tensor": [[4.51, 0, 0.01], [0, 4.6, 0], [0.01, 0, 4.56]], "born_charges_e": [{"site": "Ba", "mean": 2.73, "tensor": [[2.81, 0, 0.03], [0, 2.72, 0], [-0.03, 0, 2.66]]}, {"site": "Y", "mean": 4.91, "tensor": [[4.85, 0, -0.14], [0, 4.95, 0], [0.22, 0, 4.93]]}, {"site": "Mo", "mean": 6.46, "tensor": [[7.25, 0, 0.12], [0, 6.03, 0], [0.1, 0, 6.08]]}, {"site": "O1", "mean": -2.77, "tensor": [[-1.97, 0, -0.01], [0, -4.53, 0], [-0.04, 0, -1.81]]}, {"site": "O2", "mean": -2.87, "tensor": [[-4.92, 0, -0.17], [0, -1.85, 0], [-0.19, 0, -1.84]]}, {"site": "O3", "mean": -2.78, "tensor": [[-1.98, 0, 0.16], [0, -1.83, 0], [0.1, 0, -4.52]]}]}, "ground_state": {"method": "r²SCAN+U", "program": "dft", "energy_above_hull_meV_per_atom": 0, "magnetic_order": "antiferromagnetic"}, "notes_on_the_results": {"notes": ["Where the gap without exact exchange is narrow or closed, as it is here, HSE06's electronic permittivity can be far off."]}, "run_times": {"this_property": ["HSE06 single point (20 atoms, 30 k-points, spin-polarised): 4.6 min on 16 vCPUs (AMD EPYC).", "HSE06 DFPT permittivity and Born charges with their ground state (20 atoms, 30 k-points, further k-points of its own for the field's response, spin-polarised): 7.1 min on 32 vCPUs (AMD EPYC).", "Together these used 5.0 vCPU-hours."]}}